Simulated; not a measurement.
{"formula": "InVSbO6", "space_group": "C2/c", "property": "band gap and magnetic moments under pressure", "method": {"name": "r²SCAN+U (U = 1 eV on V), from cells of slightly less and more volume with the shape and atoms relaxed, at 0 K", "program": "dft", "known_error": "In our tests of r²SCAN on nine mostly stiff crystals without moments, the gap's dE/d ln V was on average 1.0 eV from the measured one and its dE/dP 7 meV per GPa, though a soft crystal's error per GPa can be many times that, and those tests say nothing of a magnet's slopes."}, "notes": ["The slopes leave out spin–orbit coupling, which can change them.", "The remaining notes are on the crystal's structure and ground state.", "r²SCAN+U can choose the wrong magnetic order, or give one to a crystal that really has none.", "A U can give moments to a compound with one d electron that really has none, as it does the metal SrVO₃, and VO₂, whose ions really pair.", "With a U, an order of the d orbitals can distort a crystal far more than it really does."], "caution": "The crystal's structure or ground state is in some doubt; see the notes after the results.", "structure": {"cell": {"a": 5.045, "b": 8.99, "c": 9.161, "beta": 90.78}, "sites": [["In", "4a", 0, 0, 0], ["V", "4e", 0, 0.3369, 0.25], ["Sb", "4e", 0, 0.6628, 0.25], ["O", "8f", 0.144, 0.4945, 0.1349], ["O", "8f", 0.1727, 0.1744, 0.1332], ["O", "8f", 0.1871, 0.1798, 0.6366]], "relaxed_in": "r²SCAN+U (U = 1 eV on V)", "starting_structure": "a calculated one from the Alexandria database"}, "values": {"gap_slope_with_pressure_meV_per_GPa": -6.1, "gap_slope_with_log_volume_eV": 1.02, "least_direct_gap_slope_with_log_volume_eV": 1.34, "log_moment_slope_with_log_volume": 0.36, "hydrostatic_bulk_modulus_GPa": 167}, "ground_state": {"method": "r²SCAN+U", "program": "dft", "energy_above_hull_meV_per_atom": 52, "band_gap_eV": 1.1, "band_gap_with_spin_orbit_eV": 1.1, "magnetic_order": "ferromagnetic", "kind_of_order_is_decided_in_this_method": false}, "notes_on_the_results": {"notes": ["With 2% less and more volume (steps of 0.02 in ln V), and the shape and atoms relaxed, in the same magnetic order, the pressure changes by +3.51 and −3.16 GPa, which is a bulk modulus of 167 GPa. Each 1% of volume changes a by 0.19%, b by 0.25% and c by 0.56%, and the angles too.", "The r²SCAN+U gap changes by −19 meV when squeezed and by +22 meV when stretched, so dE/d ln V is 1.02 eV and dE/dP is −6.1 meV per GPa.", "The least direct gap changes by −25 meV when squeezed and by +28 meV when stretched, so its dE/d ln V is 1.34 eV and its dE/dP is −8.0 meV per GPa.", "The integral of the spin density's size, which is 0.14 μB per atom, changes by −0.71% when squeezed and by +0.72% when stretched, so d ln m/d ln V is 0.36. The net moment doesn't change.", "The remaining notes are on the crystal's structure and ground state.", "The crystal's relaxation began in space group P-31c with 18 atoms in the primitive cell, and didn't keep that symmetry.", "The magnetic order is undecided, since the lowest states are too close to rank with confidence.", "The gap depends on the order: in r²SCAN+U and on the same k-points, another state, with opposed spins and no net moment, has a gap that is 0.10 eV wider."]}, "run_times": {"this_property": ["r²SCAN+U relaxation in a fixed cell, 7 runs (18 atoms, 180 k-points, spin-polarised): from 18 s (1 step) to 64 s (6 steps) on 16 vCPUs, summing to 5.2 min.", "r²SCAN+U single point with band energies, 3 runs (18 atoms, 180 k-points, bands at 47 k-points, spin-polarised): 16 to 20 s each on 16 vCPUs (AMD EPYC), summing to 55 s.", "Together these used 98 vCPU-minutes."]}}